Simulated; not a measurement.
{"formula": "KPSe2S", "space_group": "Immm", "property": "spin–orbit splittings at the band edges", "method": {"name": "r²SCAN with spin–orbit coupling", "program": "dft", "known_error": "In our tests on 11 semiconductors with no atom heavier than tellurium, r²SCAN's split-off energies were typically 5% under the measured ones (in Carrier and Wei, arXiv:cond-mat/0403409), while its gaps are usually too narrow, and its spin splittings have had only one test against measurement (Sakano et al., arXiv:1205.3005)."}, "notes": ["The bands, and so the gap, were made self-consistent with spin–orbit coupling, with no atom moved.", "The crystal has an inversion, which with time reversal keeps every level twofold, so no band's spins are split.", "Coordinates of k are in the reciprocal axes of the conventional cell.", "The remaining notes are on the crystal's structure and ground state.", "The gap in r²SCAN+rVV10 is typically 20 to 30% too narrow, by our tests."], "structure": {"cell": {"a": 7.134, "b": 8.352, "c": 9.282}, "sites": [["K", "4g", 0, 0.2597, 0], ["P", "4i", 0, 0, 0.3413], ["Se", "8m", 0.2557, 0, 0.2232], ["S", "4h", 0, 0.1871, 0.5]], "relaxed_in": "r²SCAN+rVV10", "starting_structure": "a calculated one, made by putting other elements into a structure from the Materials Project or the Crystallography Open Database and relaxing it with the learned potential PET-OMat"}, "values": {"r²SCAN_gap_without_the_coupling_eV": 1.3, "r²SCAN_gap_with_the_coupling_eV": 1.3, "valence_top_at": "near k = (0, 0, 0.33)", "conduction_bottom_at": "zone-boundary point k = (0, 0.5, 0.5)", "valence_spin_splitting_meV": 0, "valence_spin_splitting_coefficient_α_eV_Å": 0, "conduction_spin_splitting_meV": 0, "conduction_spin_splitting_coefficient_α_eV_Å": 0}, "ground_state": {"method": "r²SCAN+rVV10", "program": "dft", "energy_above_hull_meV_per_atom": 22, "magnetic_order": "none"}, "notes_on_the_results": {"notes": ["Without the coupling, neither edge is a threefold level that lies clear of the other bands, so no split-off energy is given."]}, "run_times": {"this_property": ["r²SCAN single point, 2 runs (10 atoms): 13 s (45 k-points) and 21 s (144 k-points) on 4 vCPUs (Intel Xeon).", "r²SCAN single point with band energies, 3 runs (10 atoms, 45 k-points): from 14 s (bands at 27 k-points) to 41 s (bands at 53 k-points) on 4 vCPUs (Intel Xeon), summing to 75 s.", "r²SCAN+SOC single point with band energies (10 atoms, 45 k-points, with a search for the band edges over many further k-points): 23 s on 16 vCPUs (Intel Xeon).", "Together these used 13 vCPU-minutes."]}}